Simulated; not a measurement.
{"property": "formation energy and charge levels of a defect in a 2D semiconductor or insulator", "host": "monolayer PdS₂ (pentagonal)", "formula": "PdS2", "defect": "Br on a site of S", "symbol": "Br_S", "series": ["Atoms on a site of S, in monolayer PdS₂, with what is put in changing", "Monolayers with Br on the site of an anion, with the host changing"], "method": "Plane-wave PAW DFT in our DFT code, on a free-standing monolayer that repeats only in its plane, with no symmetry and no vibrations. r²SCAN+rVV10 made 77 rough relaxations in a cell of 48 sites at one k-point, from different sites, remade bonds, random moves and net spins, and from the lowest neutral shapes among 120 relaxations in a learned potential. The search had no starts from the learned potential PET-MAD. In 3,051 other cases its starts gave a neutral form over 0.1 eV (4% of a typical gap) below the other first starts' in 1.0%, and such a form of another defect in 2.4%. That test covered only neutral states. r²SCAN+rVV10 relaxed the lowest few at each charge in the main cell of 72 sites at Γ, and HSE06, which has no dispersion here, relaxed the lowest few of those, and each charge's shape at the next. r²SCAN+rVV10 also tried HSE06's lowest. rev-vdW-DF2 relaxed only r²SCAN+rVV10's lowest, or failing that HSE06's. Each of these three functionals has its own lattice, which is held. Forces were brought under 0.025 eV/Å. The charges from −2 to +2 were tried. The screened hybrid is a single point on HSE06's structure. It is r²SCAN with a share of exact exchange that follows the sheet's calculated screening, from 7% at short range to 100% at long range. Spin–orbit coupling is only in the values that name it, which are single points with any moment along the normal. Each listed charge's lowest state in the main cell was tested by our DFT code's search for lower electronic states. A charged cell is corrected to a lone defect by our own form of the dielectric-slab correction (after Komsa and others, Phys. Rev. X 4, 031044), with r²SCAN+rVV10's static polarisabilities and the far atoms' potentials.", "lab_check_and_known_error": "This kind missed its lab check for levels, sites and ionisation energies, and passed it for the type of doping. The levels were measured by tunnelling in Mo and W dichalcogenides on substrates, while these sheets are free, and are themselves uncertain by 0.1 to 0.35 eV. With spin–orbit shifts added, HSE06's one-electron levels missed 21 measured depths by 0.30 eV on average (14% of the gap, against a mark of 10%), mostly by being shallower, and ordered 87% of clearly different pairs rightly. Its charge transition levels missed 12 by 0.29 eV (15%), the screened hybrid's by 0.27 (14%), and both ordered only 55% rightly. HSE06 had the measured type of doping in 24 of 26 cases, and the site, shape or spin in 10 of 14, some of them measured on thicker crystals, and two hosts' ionisation energies missed by 3% on average. Before doubtful measurements were set aside those were 25 of 29, 10 of 15 and, for three hosts, 6%. No formation energy was checked against a measurement. In r²SCAN+rVV10, and mostly in Mo and W dichalcogenides, a cell about twice as large moved formation energies and levels by 0.02 eV on average (under 1% of the mean energy or gap), though a shallow carrier's can move by 0.2. In that functional VASP repeated 49 formation energies to 0.02 eV on average (0.7% of their mean size), and 99 levels to under 0.01 eV (0.3% of the gap). In 59 cases from across this kind, a search with three times the starts found an HSE06 state that was over 0.1 eV lower (4% of a typical gap) at 10 of 195 charges, by up to 0.85 eV, though at none in a Mo or W dichalcogenide.", "definitions": "A defect counts as named while its guests stay near their sites and no other atom leaves its own by most of a bond. Other defects of the same atoms, such as swaps, weren't searched in full. Charge transition levels are thermodynamic, between the lowest shapes and spins found at each charge, and include the weakly screened energy of charging a sheet in vacuum. Of the band gaps, only the screened hybrid's and G₀W₀'s have that energy too, so a level just beyond another method's edge (a negative depth) can be inside a free sheet's gap. The screened hybrid's depths can be a few tenths of an eV too large, as its gap is mostly wider than G₀W₀'s and lacks spin–orbit coupling. A substrate or a dielectric would narrow the gap, and make donors and acceptors shallower. A carrier spreads over the cell if its mean weight on the outer half of the atoms is over 60% of that on all. A charge that is only such a carrier isn't counted, and a method that doesn't hold a charge has no value for its levels. A defect that is positive at mid-gap acts as a donor, and one that is negative as an acceptor, while a neutral one may still be a deep trap. There two charges are given where a level lies within 0.1 eV, and a neutral defect's spread carrier counts as given up. The screening length is 2π times the in-plane polarisability. One-electron levels are Kohn–Sham eigenvalues above that method's valence band, aligned by the far atoms with no charge correction. They're among the ten bands on either side of the last filled one, less those that spread over the cell. Without spin or spin–orbit coupling each holds two electrons. HSE06's solid reservoirs have r²SCAN+rVV10's cells, which are scaled to its own minimum unless they hold layers, chains or molecules. In a limit that is rich in one of the host's elements, the monolayer sets the other's, and no further compound is considered. A method in which the monolayer is unstable against its elements has no such limits. Heights count from the bent sheet, and nearest atoms are in Å from the defect's middle, with z along the normal. Moments are Hirshfeld's. A small v is a vacancy.", "notes": ["HSE06 suits metals poorly, so its formation energies that rest on metallic Pd are less sure, though the levels don't rest on that. In HSE06, r²SCAN+rVV10 and rev-vdW-DF2 that metal has a cohesion of about 3.0, 4.4 and 4.0 eV an atom.", "At the charge +2, r²SCAN+rVV10 didn't hold a further hole at the defect.", "In r²SCAN+rVV10 the level to the charge -2 lies well inside the conduction band, and isn't listed."], "host_values": {"lattice_constants_Å": {"HSE06": [5.427, 5.524], "r²SCAN+rVV10": [5.407, 5.526], "rev-vdW-DF2": [5.435, 5.551]}, "bonds_in_HSE06_Å": {"S–S": [2.08], "Pd–S": [2.31, 2.32]}, "band_gap_eV": {"HSE06": 2.19, "screened hybrid": 2.76, "r²SCAN+rVV10": 1.44, "rev-vdW-DF2": 1.3, "r²SCAN+rVV10 with spin–orbit coupling": 1.41, "G₀W₀ from r²SCAN, on HSE06's structure": 2.49}, "valence_band_from_the_vacuum_eV": {"HSE06": -6.2, "screened hybrid": -6.53, "r²SCAN+rVV10": -5.75, "rev-vdW-DF2": -5.78, "r²SCAN+rVV10 with spin–orbit coupling": -5.75}, "static_screening_length_in_r²SCAN+rVV10_Å": 24.8, "formation_energy_eV_per_formula_unit": {"HSE06": -1.29, "r²SCAN+rVV10": -0.65, "rev-vdW-DF2": -0.58}}, "formation_energy_when_neutral_eV": {"from solid Br (Cmce) and α-S": {"HSE06": 0.97, "r²SCAN+rVV10": 0.86, "rev-vdW-DF2": 0.91}, "on the two limits": "They are lower bounds, since a guest's own compounds with the host's elements may form first, which can raise them by several eV.", "S-rich, with Br from solid Br (Cmce)": {"HSE06": 0.97, "r²SCAN+rVV10": 0.86, "rev-vdW-DF2": 0.91}, "Pd-rich, with Br from solid Br (Cmce)": {"HSE06": 0.33, "r²SCAN+rVV10": 0.54, "rev-vdW-DF2": 0.62}}, "charge_with_the_Fermi_level_at_mid_gap": {"HSE06": "0", "screened hybrid": "0", "r²SCAN+rVV10": "0", "rev-vdW-DF2": "0"}, "charges_stable_within_the_gap": {"HSE06": [0, -1], "screened hybrid": [1, 0, -1]}, "charge_transition_levels": [{"transition": "(+1/0)", "caution": "Some of these results are doubtful; see the notes after them.", "from_the_vacuum_eV": {"HSE06": -6.25, "screened hybrid": -6.35, "r²SCAN+rVV10": -6.28, "rev-vdW-DF2": -6.23, "r²SCAN+rVV10 with spin–orbit coupling": -6.28}, "above_the_valence_band_eV": {"HSE06": -0.04, "screened hybrid": 0.18, "r²SCAN+rVV10": -0.53, "rev-vdW-DF2": -0.45, "r²SCAN+rVV10 with spin–orbit coupling": -0.53}, "below_the_conduction_band_eV": {"HSE06": 2.23, "screened hybrid": 2.58, "r²SCAN+rVV10": 1.96, "rev-vdW-DF2": 1.75, "r²SCAN+rVV10 with spin–orbit coupling": 1.95}, "notes_on_the_results": {"caution": ["At the charge +1 the carrier is lower when spread over the cell in r²SCAN+rVV10, where a higher state that holds it is counted."]}}, {"transition": "(0/-1)", "from_the_vacuum_eV": {"HSE06": -4.42, "screened hybrid": -4.46, "r²SCAN+rVV10": -4.45, "rev-vdW-DF2": -4.62, "r²SCAN+rVV10 with spin–orbit coupling": -4.45}, "above_the_valence_band_eV": {"HSE06": 1.78, "screened hybrid": 2.07, "r²SCAN+rVV10": 1.3, "rev-vdW-DF2": 1.16, "r²SCAN+rVV10 with spin–orbit coupling": 1.3}, "below_the_conduction_band_eV": {"HSE06": 0.41, "screened hybrid": 0.69, "r²SCAN+rVV10": 0.13, "rev-vdW-DF2": 0.14, "r²SCAN+rVV10 with spin–orbit coupling": 0.12}}], "agreement_of_the_methods": "HSE06, r²SCAN+rVV10 and rev-vdW-DF2 agree on the sign of the formation energy from the elements, and span 0.11 eV, or 11% of the largest. HSE06, screened hybrid, r²SCAN+rVV10 and rev-vdW-DF2 agree on its charge at mid-gap. From the vacuum, the 4 functionals' (+1/0) levels span 0.12 eV, or 5% of HSE06's gap. From the vacuum, the 4 functionals' (0/-1) levels span 0.20 eV, or 9% of HSE06's gap.", "states": [{"charge": 1, "method": "HSE06", "net_spin_μB": 0, "structure": "One Br lies 0.32 Å outwards and 0.07 Å sideways from a site of S, with 1 S at 2.26 Å and 2 Pd at 2.49 Å. The sheet bends by 0.2 Å across the cell.", "Bader_charges_e": ["Br -0.01"], "one_electron_levels_in_the_gap_eV": {"HSE06": ["1.53: empty, 52% on S, 30% on Br, 17% on Pd", "1.88: empty, 47% on S, 46% on Pd, 7% on Br", "1.92: empty, 48% on S, 45% on Pd, 7% on Br"], "r²SCAN+rVV10 with spin–orbit coupling": ["0.53 (×2): empty", "1.17 (×2): empty", "1.20 (×2): empty"]}, "charge_correction_eV": 0.74, "nearest_atoms": ["Br 0.00 0.00 1.10", "S -1.10 1.24 -0.44", "Pd 2.27 0.62 0.28", "Pd -0.52 -2.26 0.22", "S 1.66 -2.84 0.82", "S 2.75 -1.56 -0.41", "S 1.70 2.82 0.78", "S -2.66 -1.61 -0.49", "Pd -3.23 0.58 0.10", "Pd -0.49 3.37 0.12"]}, {"charge": 0, "method": "HSE06", "net_spin_μB": 1, "structure": "One Br lies 0.74 Å outwards and 0.11 Å sideways from a site of S, with 2 Pd at 2.49 Å. From it, that site's other neighbours are 1 S at 2.99 Å. The sheet bends by 0.3 Å across the cell.", "largest_moments_μB": ["S 0.69", "Br 0.14", "Pd 0.07", "Pd 0.06"], "Bader_charges_e": ["Br -0.29"], "one_electron_levels_in_the_gap_eV": {"HSE06": ["1.63: down, empty, 70% on S, 18% on Pd, 12% on Br"], "r²SCAN+rVV10 with spin–orbit coupling": ["0.83: empty"]}, "nearest_atoms": ["Br 0.00 0.00 1.52", "Pd 2.08 0.69 0.35", "S -1.29 1.38 -0.80", "Pd -0.61 -2.14 0.43", "S 1.44 2.88 0.71", "S -2.69 -1.47 -0.39", "S 2.59 -1.49 -0.28", "S 1.55 -2.78 1.00", "Pd -3.33 0.72 0.01", "Pd -0.69 3.46 -0.10"]}, {"charge": -1, "method": "HSE06", "net_spin_μB": 0, "structure": "One Br lies 0.95 Å outwards and 0.22 Å sideways from a site of S, with 2 Pd at 2.50 Å. From it, that site's other neighbours are 1 S at 3.45 Å. The sheet bends by 0.4 Å across the cell.", "Bader_charges_e": ["Br -0.34"], "one_electron_levels_in_the_gap_eV": {"HSE06": ["0.15: filled, 70% on S, 30% on Pd", "0.22: filled, 62% on S, 36% on Pd", "1.05: filled, 76% on S, 19% on Pd, 5% on Br"], "r²SCAN+rVV10 with spin–orbit coupling": ["0.10 (×2): filled", "0.16 (×2): filled", "0.90 (×2): filled"]}, "charge_correction_eV": 0.77, "nearest_atoms": ["Br 0.00 0.00 1.74", "Pd 1.97 0.72 0.38", "Pd -0.67 -2.07 0.53", "S -1.48 1.45 -1.02", "S -2.71 -1.37 -0.35", "S 1.27 2.90 0.67", "S 1.48 -2.75 1.09", "S 2.49 -1.47 -0.20", "Pd -3.44 0.79 -0.01", "Pd -0.81 3.51 -0.21"]}], "lowest_neutral_shapes_of_the_search": [{"method": "r²SCAN+rVV10, roughly, in the small cell", "above_the_lowest_eV": 0.0, "net_spin_μB": 1, "structure": "One Br lies 0.78 Å outwards and 0.11 Å sideways from a site of S, with 2 Pd at 2.50 Å. From it, that site's other neighbours are 1 S at 3.04 Å. The sheet bends by 0.3 Å across the cell."}, {"method": "r²SCAN+rVV10, roughly, in the small cell", "above_the_lowest_eV": 1.06, "net_spin_μB": 1, "structure": "One Pd lies 0.19 Å inwards and 1.05 Å sideways from a site of S, with 3 S at 2.30, 2.33 and 2.71 Å, 1 Br at 2.49 Å and 2 Pd at 3.06 and 3.28 Å. One Br lies 1.57 Å outwards and 0.70 Å sideways from a site of S, with 2 Pd at 2.49 and 2.51 Å. A site of Pd is empty, and around it S–S is 3.22 and 3.27 Å, against 3.19 and 3.37 Å in the perfect sheet. Those two sites are 2.31 Å apart. The sheet bends by 0.3 Å across the cell."}], "run_times": ["r²SCAN+rVV10 single point in our DFT code (48 atoms): 17 s on 4 vCPUs (AMD EPYC).", "r²SCAN+rVV10 rough relaxations of the search, up to eight in turn, in our DFT code, 19 runs (48 atoms): 59 to 1,581 s each on 4 vCPUs (AMD EPYC 9755).", "relaxations with a learned potential, and not DFT (48 atoms): 2 s on one shared H100.", "r²SCAN+rVV10 single point in our DFT code, 5 runs (72 atoms): 18 to 77 s each on 16 vCPUs (AMD EPYC, AMD EPYC 9755, Intel Xeon 6975P-C).", "r²SCAN+rVV10 relaxation in our DFT code, 9 runs (72 atoms): 39 to 225 s each on 16 vCPUs (AMD EPYC 9755, Intel Xeon 6975P-C).", "HSE06 single point in our DFT code (72 atoms): 10 s on one H200.", "HSE06 relaxation in our DFT code, 7 runs (72 atoms): 12 to 22 s each on one H100.", "HSE06 search for a lower electronic state in our DFT code, 3 runs (72 atoms): 22 to 35 s each on one H100.", "r²SCAN+rVV10 search for a lower electronic state in our DFT code, 3 runs (72 atoms): 150 to 277 s each on 16 vCPUs (AMD EPYC 9755).", "screened hybrid single point in our DFT code (72 atoms): 20 s on one H100.", "screened hybrid single point with a search for a lower electronic state in our DFT code, 3 runs (72 atoms): 29 to 57 s each on one H100.", "rev-vdW-DF2 single point in our DFT code (72 atoms): 16 s on 16 vCPUs (AMD EPYC).", "rev-vdW-DF2 relaxation with a search for a lower electronic state in our DFT code, 3 runs (72 atoms): 72 to 160 s each on 16 vCPUs (AMD EPYC 9755).", "r²SCAN+rVV10 spin–orbit single point in our DFT code (72 atoms): 13 s on one H100.", "r²SCAN+rVV10 spin–orbit single point with a search for a lower electronic state in our DFT code, 3 runs (72 atoms): 12 to 29 s each on one H100."]}